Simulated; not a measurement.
{"formula": "CrFe3Rh12", "space_group": "P4/mmm", "property": "magnetic ground state among collinear orders", "method": {"name": "r²SCAN", "program": "dft", "known_error": "On metals of V to Ni other than oxides and halides in our tests, it told rightly whether a magnet has a net moment or is an antiferromagnet in 82 of 96, made strong magnets' net moments 14% too large on average, and gave moments to 13 of 22 that have no magnetic order. Its competing phases and elements may have used any of our builds. Put on one zero, their energies agreed within 0.13 meV per atom in nine of ten, but about one magnetic run in fifty ended in another state."}, "notes": ["The moments are spins alone, and a site's is that within a sphere whose radius is about 0.4 of its atom's shortest bond.", "A label such as Fe1 counts that element's sites, in the structure's order.", "Moments that are too large can reverse the polarisation's sign, as they do in iron.", "r²SCAN puts the magnetic metals Cr, Fe and Co too low in energy beside many of their compounds, so one that has been made can seem unstable, most of all where that element is among its competing phases.", "In our tests r²SCAN made most magnetic metals' net moments too large, a few by over half. A weak moment can be several times too large, and even a large one may not be real."], "caution": "Some of these results are doubtful; see the notes after them.", "structure": {"cell": {"a": 3.778, "c": 15.137}, "sites": [["Cr", "1a", 0, 0, 0], ["Fe", "1b", 0, 0, 0.5], ["Fe", "2g", 0, 0, 0.252], ["Rh", "1c", 0.5, 0.5, 0], ["Rh", "1d", 0.5, 0.5, 0.5], ["Rh", "2h", 0.5, 0.5, 0.2494], ["Rh", "4i", 0, 0.5, 0.1242], ["Rh", "4i", 0, 0.5, 0.3749]], "relaxed_in": "r²SCAN", "starting_structure": "a calculated one from the Alexandria database"}, "values": {"magnetic_order": "ferrimagnetic", "kind_of_order_is_decided_in_this_method": true, "net_moment_μB_per_formula_unit": 10.82, "magnetisation_T": 0.58, "site_moments_μB": {"Cr": -2.6, "Fe1": 3.38, "Fe2": 3.36, "Rh1": 0.21, "Rh2": 0.31, "Rh3": 0.38, "Rh4": 0.32, "Rh5": 0.36}, "spin_polarisation_at_fermi_level_percent": -22, "list_of_orders": [{"order": "the ground state's order (spins opposed in none of the Fe1–Fe2 pairs at 3.77 Å, none of the Cr–Cr pairs at 3.78 Å and all of the Cr–Fe2 pairs at 3.79 Å)", "energy_meV_per_magnetic_atom": -59}, {"order": "spins opposed in all of the Fe1–Fe2 pairs at 3.77 Å, none of the Cr–Cr pairs at 3.78 Å and all of the Cr–Fe2 pairs at 3.79 Å", "energy_meV_per_magnetic_atom": -47}, {"order": "spins opposed in half of the Fe1–Fe2 pairs at 3.77 Å, none of the Cr–Cr pairs at 3.78 Å and half of the Cr–Fe2 pairs at 3.79 Å", "energy_meV_per_magnetic_atom": -32}, {"order": "parallel spins", "energy_meV_per_magnetic_atom": 0}]}, "ground_state": {"method": "r²SCAN", "program": "dft", "energy_above_hull_meV_per_atom": 12}, "notes_on_the_results": {"notes": ["By their coarse meshes of k-points, the list's energies can be several meV off.", "The polarisation is averaged over about 0.1 eV, and is negative since it favours the minority spin.", "Spins are parallel out to 3.78 Å, and opposed in all of the Cr–Fe2 pairs at 3.81 Å and in none of the Fe1–Fe2 pairs at 5.33 Å.", "This is the lowest state found from 15 collinear starts. The list's distances and energies, per Cr or Fe atom, are from rougher runs with fewer k-points, on the structure relaxed from parallel spins. With the two compared states relaxed and with the full k-points, this state lies 57 meV per Cr or Fe atom below parallel spins. The list leaves out further states, from −3.3 up."]}}